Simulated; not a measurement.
{"formula": "Sc6AlP2Se3", "space_group": "C2/m", "property": "orbital make-up of the electronic states", "method": {"name": "r²SCAN, with Löwdin's projections of the states", "program": "our DFT code", "known_error": "In our tests on 61 crystals, our DFT code and VASP agreed within 0.05 eV on a centre and 1 point on a share nine times in ten, but another choice of orbitals often changes a share by 10 to 60% of itself, and typically moves a centre by 0.1 eV, or by 0.3 for an early metal's d and 0.7 for a metal's p."}, "notes": ["Our DFT code projects the states on free atoms' orbitals, made orthogonal by Löwdin's method, and our own script averages over energy, so counts and shares are approximate.", "A shell's centre is the mean energy of the middle 80% of its filled states, over all its element's atoms, and its marks are the means around their 10% and 90% points. Its count includes its share of the bonds, so a formally empty shell has one too.", "Energies are from the Fermi level, and states are counted down to −17 eV. A shell may have gaps between its marks, so its centre is a mean and needn't be a level. Weight in a distant band can pull a mark far out, and the centre too.", "Densities of states are of both spins, and are converged to about 5%, except beside narrow peaks and in dips. Those at the Fermi level are averaged over about 0.1 eV, so beside a steep edge they take in its tail.", "The rest of the states lies in shells that aren't named, such as most elements' outer s, or in no orbital, as between the atoms. Most metals' empty p shells aren't projected on, so their neighbours' counts and shares take in part of that weight.", "The d shell of Sc is wide enough to take in part of the neighbours' states, so its weight in the filled states and at the Fermi level can be too high.", "These states are calculated without spin–orbit coupling, which would split Se 4p."], "structure": {"cell": {"a": 16.896, "b": 3.776, "c": 7.846, "beta": 104.17}, "sites": [["Sc", "4i", 0.1672, 0, 0.0984], ["Sc", "4i", 0.1736, 0, 0.5701], ["Sc", "4i", 0.4959, 0, 0.7436], ["Al", "2a", 0, 0, 0], ["P", "4i", 0.3329, 0, 0.665], ["Se", "2c", 0, 0, 0.5], ["Se", "4i", 0.3329, 0, 0.1697]], "relaxed_in": "r²SCAN", "starting_structure": "a calculated one from the Alexandria database"}, "values": {"filled_shells": {"Sc 3d": {"electrons_per_atom": 1.9, "centre_eV": -2.84, "lower_mark_eV": -7.4, "upper_mark_eV": -0.5}, "Al 3p": {"electrons_per_atom": 2.6, "centre_eV": -1.45, "lower_mark_eV": -4.9, "upper_mark_eV": -0.5}, "P 3p": {"electrons_per_atom": 4.1, "centre_eV": -3.43, "lower_mark_eV": -5.1, "upper_mark_eV": -2.5}, "Se 4p": {"electrons_per_atom": 4.8, "centre_eV": -4.6, "lower_mark_eV": -6.0, "upper_mark_eV": -3.2}}, "states_at_the_fermi_level_per_eV_per_atom": 0.32, "mean_states_per_eV_per_atom_in_ranges_from_the_fermi_level": {"−1.5 to 0 eV": 0.36, "−0.3 to 0 eV": 0.27, "0 to 0.3 eV": 0.38, "0 to 1.5 eV": 0.63}, "shares_at_the_fermi_level_percent": {"Sc 3d": 77, "Al 3p": 10, "Se 4p": 5, "P 3p": 3, "the rest": 6}, "states_at_the_fermi_level_per_eV_per_atom_of_its_element": {"Sc 3d": 0.48, "Al 3p": 0.37, "P 3p": 0.049, "Se 4p": 0.066}}, "ground_state": {"method": "r²SCAN", "program": "our DFT code", "energy_above_hull_meV_per_atom": 95, "magnetic_order": "none"}, "notes_on_the_results": {"notes": ["Within 1.5 eV of the Fermi level the density of states, per eV and atom and averaged over about 0.1 eV, is highest (1.24) at the upper end of that range. Within 1.5 eV of the Fermi level it is lowest (0.11) at −1.45 eV."]}, "run_times": {"this_property": ["Our DFT code, r²SCAN single point with density of states (12 atoms, 500 k-points, 2,916-point k-mesh for the density of states): 59 s on 16 vCPUs (AMD EPYC)."]}}